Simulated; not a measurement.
{"step": "Al(iPr-amd)I2* → Al(iPr-amd)I* + I*", "abbreviations": {"iPr-amd": "N,N'-diisopropylacetamidinate, C8H17N2"}, "face": "CoAl(110)", "about": "Part of a network of reactions for the thermal atomic layer deposition of CoAl on itself. The slab was cut from the crystal at rev-vdW-DF2's lattice (a = 2.839 Å), and is 6.2 Å thick, with its lowest 50% of atoms held and Al and Co outermost. It's the face that NiAl and RhAl have lowest in rev-vdW-DF2, and its surface energy is 5% above that of CoAl's own lowest, (210), at the middle of the film's range of chemical potentials. In rev-vdW-DF2's tests of this slab with Cl, CO and an adatom, a finer k-mesh than the energies' moved an energy of adsorption by up to 0.02 eV (0.8%), a wider cell (where the site was the same) by 0.006 eV (0.3%), and more held layers by 0.04 eV (1.9%), where the percentages are of those energies' mean size. The clean slab has no moment in rev-vdW-DF2, but r²SCAN+rVV10 has a magnetic state that is 41 meV an atom lower, which isn't used.", "method": "Plane-wave PAW DFT in our DFT code. rev-vdW-DF2 made the structures and vibrations, from starts that learned potentials proposed, and r²SCAN+rVV10, optB88-vdW and RPBE are single points on those structures. optB88-vdW is close kin to rev-vdW-DF2, so their agreement shows little, and RPBE has no dispersion, so it binds large fragments too weakly. A star marks what is adsorbed. Each fragment is alone in its cell on a clean face, where a film that grows is crowded and rough. Energies are electronic, with no zero-point energy unless they say so. The slab is Al56Co56, with its lowest 56 atoms held, in a cell of 1.60 nm² by 25 Å, with a dipole correction. Its k-mesh is 2×2 shifted for structures and 2×2 shifted for energies, which are extrapolated from a Gaussian smearing of 0.2 eV. Each energy had a search for lower electronic states. rev-vdW-DF2's also tested for a magnet, and the other methods have spin only where it found one. Wavenumbers are with the slab held still, so by the reduced mass the stretch of a bond to one of its atoms is too low, by up to about half where that atom is much the lighter. Reactants and products are each at their lowest found, and apart, from runs that aren't among those timed here. Free molecules and solids were relaxed in rev-vdW-DF2 too, in cells and meshes of their own, and each method has one cutoff for them and the slab. Atoms count as bonded within 1.22 times the sum of their covalent radii plus 0.1 Å, and hollows of different stacking aren't told apart.", "search": "The learned potential PET-MAD began 18 scans and 40 guesses with the bonds half made, and refined the lowest, which it also tried at 24 other places. Another learned potential climbed from 32 copies of the lowest tops. DFT tried 2 of the lowest paths, and a lower one may exist. Moves between sites and conformers are taken to be faster than the step. One calculator jumped between all these structures, which is the likely cause of any warning on its trajectory's energy.", "known_errors": ["Against 15 barriers of small molecules on Ru, Rh, Ir and NiAl, derived from measurements (three are those of functionals that match molecular beams, one of them RPBE), the mean absolute error was 0.41 eV (46% of the mean size) in rev-vdW-DF2, 0.50 (55%) in r²SCAN+rVV10, 0.35 (39%) in optB88-vdW and 0.16 (18%) in RPBE. On average rev-vdW-DF2 put the 7 from the gas 0.56 eV (77%) too low, the 5 splittings on the surface 0.29 eV (31%) too low and the 3 recombinations 0.28 eV (22%) too high. In rev-vdW-DF2, 29 differences between them of over 0.2 eV (0.87 on average) were 58% off, and 86% had the right sign. So rev-vdW-DF2 missed our pass mark (0.2 eV and 25%, with differences under 50% off and 85% right in sign). RPBE met it. Trends between faces are barely tested. No measured case had a halogen, a precursor or a large ligand, or was on Mo or a silicide.", "In all 26 whole reactions that were checked against tabulated enthalpies (of metal halides, carbonyls and RuO₄), all four methods put the way from the gaseous precursor to the film too far uphill, by a mean 1.6 to 1.9 eV a molecule (47% to 57% of the mean size). Their spread doesn't show this error, and how it's shared among the steps is unknown.", "A random 162 steps were searched again on PET-MAD alone, about three times as hard and from another seed. In rev-vdW-DF2 its top was over 0.1 eV lower (about 14% of a typical barrier) in 24, and that much higher in 11. Only 10 of the lower ones were converged saddles that lead to the products, and those were at most 0.5 eV lower.", "As a test of the program alone, VASP made r²SCAN+rVV10 single points on the same structures for 1099 steps of smaller fragments without spin. Its barriers differed from our DFT code's by a mean 0.004 eV (0.6% of their mean size), and by at most 0.03."], "outcome": "The top is a saddle that was converged on DFT's forces, with a negative curvature along its mode. DFT relaxations from its two sides gave the structures before and after it. Those could stop at 0.05 eV/Å, so either may be a shelf and no true minimum.", "top_above_the_reactants_eV": {"rev-vdW-DF2": 0.21, "r²SCAN+rVV10": 0.29, "optB88-vdW": 0.14, "RPBE": 0.15, "range": "0.15 eV, 76% of their mean size (0.15 eV without RPBE)"}, "top_above_the_free_molecule_eV": {"rev-vdW-DF2": -3.4, "r²SCAN+rVV10": -3.65, "optB88-vdW": -3.36, "RPBE": -1.33, "range": "2.32 eV, 79% of their mean size (0.29 eV without RPBE)", "signs": "agree"}, "reaction_energy_eV": {"rev-vdW-DF2": -0.31, "r²SCAN+rVV10": -0.39, "optB88-vdW": -0.31, "RPBE": -0.5, "range": "0.19 eV, 50% of their mean size (0.08 eV without RPBE)", "signs": "agree"}, "rates": {"about": "By transition-state theory, at kT/h over the highest in free energy of the top and the two sides, with no tunnelling, diffusion or count of equivalent paths. Where two fragments meet, a constant is per site, and is to be multiplied by both coverages. The adsorbate's atoms vibrate harmonically on a rigid slab, with imaginary modes and those under 50 cm⁻¹ raised to that, which understates the entropy of what is loosely bound.", "°C": [200, 300, 400], "forward": {"rev-vdW-DF2_zero_point_change_to_the_top_eV": -0.01, "rev-vdW-DF2_prefactor_over_the_top_at_300_°C_per_s": "3.6e+12", "log10_rate_constant_per_s": {"rev-vdW-DF2": [10.5, 10.9, 11.1], "r²SCAN+rVV10": [9.6, 10.1, 10.5], "optB88-vdW": [11.1, 11.4, 11.6], "RPBE": [11.0, 11.3, 11.5], "range": [1.5, 1.3, 1.1], "range_without_RPBE": [1.5, 1.3, 1.1]}}, "backward": {"rev-vdW-DF2_zero_point_change_to_the_top_eV": 0.0, "rev-vdW-DF2_prefactor_over_the_top_at_300_°C_per_s": "1.5e+12", "log10_rate_constant_per_s": {"rev-vdW-DF2": [6.7, 7.6, 8.3], "r²SCAN+rVV10": [4.9, 6.2, 7.1], "optB88-vdW": [7.4, 8.2, 8.8], "RPBE": [5.2, 6.5, 7.3], "range": [2.5, 2.0, 1.7], "range_without_RPBE": [2.5, 2.0, 1.7]}}, "from_the_gas": {"about": "Of an ideal gas that is trapped at every collision, and then either leaves or takes this step, on 15 sites a nm².", "collisions_per_site_and_s_at_10_Pa": [3900.0, 3600.0, 3300.0], "log10_chance_per_collision": {"rev-vdW-DF2": [0.0, 0.0, 0.0], "r²SCAN+rVV10": [0.0, 0.0, 0.0], "optB88-vdW": [0.0, 0.0, 0.0], "RPBE": [0.0, 0.0, 0.0], "range": [0.0, 0.0, 0.0], "range_without_RPBE": [0.0, 0.0, 0.0]}}}, "in_rev-vdW-DF2": {"apart": {"Al(iPr-amd)I2*": "Al to 2 Al and 2 Co; I to 2 Al and 2 Co (×2)", "Al(iPr-amd)I*": "Al to 2 Al and 2 Co; I to 2 Al and 2 Co", "I*": "I to 2 Al and 2 Co"}, "along_the_path": {"before": {"eV_against_the_top_on_the_structures_mesh": -0.19, "parting_Al1–I30_Å": 3.07, "bonded": "Al to 2 Al and 2 Co; I to 2 Al and 2 Co (×2)"}, "top": {"eV_against_the_top_on_the_structures_mesh": 0.0, "parting_Al1–I30_Å": 3.58, "bonded": "Al to 2 Al and 2 Co; I to 2 Al and 2 Co; I to 1 Co"}, "after": {"eV_against_the_top_on_the_structures_mesh": -0.47, "parting_Al1–I30_Å": 5.26, "bonded": "Al to 2 Al and 2 Co; I to 2 Al and 2 Co (×2)"}}, "at_the_top": {"bonds_to_the_slab_Å": {"Al1–Co(s)": [2.32, 2.59], "Al1–Al(s)": [2.87, 2.88], "I29–Co(s)": [2.58, 2.65], "I29–Al(s)": [3.01, 3.09], "I30–Co(s)": [2.57]}, "own_bonds_Å": {"Al1–C6": 2.35, "C2–C6": 1.5, "Al1–N7": 1.93, "C6–N7": 1.34, "N7–C8": 1.46, "C8–C10": 1.53, "C8–C14": 1.53, "Al1–N18": 1.92, "C6–N18": 1.34, "N18–C19": 1.46, "C19–C21": 1.53, "C19–C25": 1.53}, "bader_charge_e": 0.21, "bader_charges_e": {"Al1": 1.88, "C2": 0.02, "C6": 0.97, "N7": -1.37, "C8": 0.39, "C10": 0.01, "C14": 0.02, "N18": -1.38, "C19": 0.37, "C21": 0.02, "C25": 0.02, "I29": -0.37, "I30": -0.39}, "work_function_eV": {"clean": 5.01, "with_it": 4.0}, "d_band_centre_of_the_bonded_atoms_when_clean_eV": -0.72, "largest_move_of_a_slab_atom_Å": 0.19, "wavenumbers_cm-1": "21i 17 33 39 40 48 54 64 76 84 90 94 103 110 119 132 149 176 188 216 230 238 242 269 282 294 379 406 414 431 465 501 535 563 667 790 823 865 898 901 911 921 924 1003 1010 1074 1106 1117 1120 1148 1157 1236 1294 1309 1335 1343 1347 1348 1354 1368 1368 1409 1423 1425 1429 1429 1438 1440 1445 1448 1450 1458 1494 2848 2911 2917 2926 2936 2940 2960 2983 2992 3002 3007 3008 3009 3011 3012 3014 3090", "structure_Å": "Al1 0.00 0.00 1.90; C2 0.15 -0.39 5.73; H3 0.68 0.48 6.16; H4 0.66 -1.30 6.04; H5 -0.87 -0.39 6.15; C6 0.09 -0.26 4.24; N7 -0.59 0.71 3.60; C8 -1.36 1.77 4.25; H9 -1.20 1.70 5.34; C10 -0.86 3.14 3.78; H11 0.22 3.27 3.98; H12 -1.41 3.94 4.30; H13 -1.02 3.27 2.70; C14 -2.85 1.61 3.97; H15 -3.06 1.68 2.88; H16 -3.43 2.41 4.46; H17 -3.23 0.64 4.32; N18 0.68 -1.07 3.35; C19 1.55 -2.22 3.56; H20 1.86 -2.52 2.54; C21 0.82 -3.43 4.15; H22 -0.07 -3.68 3.54; H23 0.49 -3.27 5.18; H24 1.48 -4.31 4.14; C25 2.85 -1.88 4.31; H26 2.68 -1.64 5.37; H27 3.34 -1.02 3.84; H28 3.54 -2.74 4.26; I29 -2.68 -1.94 2.14; I30 2.93 2.00 2.42; Al(s) -1.47 1.51 -0.06; Al(s) 0.91 -1.86 -0.08; Co(s) 0.83 0.61 -0.18; Co(s) -1.44 -0.99 0.00; Al(s) -3.81 -0.10 -0.06; Al(s) -1.38 -3.53 -0.06; Co(s) -3.72 -2.60 -0.13; Co(s) 3.16 2.26 -0.13"}}, "notes": ["Whatever has over nine atoms other than H is in a wider cell than the rest. Each energy is taken against its own cell's clean slab.", "No barrier was sought between the gas and its adsorbed state."], "doubts": ["Some of these results are doubtful; see the notes after them."], "notes_on_the_results": {"doubts": ["The top had the program's warning on its electronic state: unconfirmed nonmagnetic state."]}, "run_times": ["a search for a fragment's poses with the learned potential PET-MAD (142 atoms): 2,937 s on 16 vCPUs (Intel Xeon).", "a search for a step's saddles with the learned potential PET-MAD (142 atoms): 3,496 s on 16 vCPUs (Intel Xeon).", "rev-vdW-DF2 search for a saddle and its ends in our DFT code, with the learned potential PET-MAD choosing the steps (142 atoms): 2,741 s on 16 vCPUs (Intel Xeon).", "rev-vdW-DF2 relaxation of a slab in our DFT code (112 atoms): 90 s on 16 vCPUs (AMD EPYC).", "rev-vdW-DF2 single point on a slab in our DFT code, with a search for lower electronic states, 3 runs (112 to 142 atoms): 39 to 1,867 s each on 16 vCPUs (AMD EPYC).", "r²SCAN+rVV10 single point on a slab in our DFT code, with a search for lower electronic states, 2 runs (112 to 142 atoms): 229 to 282 s each on 16 vCPUs (AMD EPYC).", "optB88-vdW single point on a slab in our DFT code, with a search for lower electronic states, 2 runs (112 to 142 atoms): 55 to 59 s each on 16 vCPUs (AMD EPYC).", "RPBE single point on a slab in our DFT code, with a search for lower electronic states, 2 runs (112 to 142 atoms): 37 to 89 s each on 16 vCPUs (AMD EPYC, Intel Xeon).", "searches for saddles and their ends with a learned potential, and not DFT (142 atoms): 27 s on one shared H100.", "rev-vdW-DF2 force constants of an adsorbate by finite differences in our DFT code, 5 runs (142 atoms): 832 to 2,082 s each on 16 vCPUs (AMD EPYC, Intel Xeon)."]}